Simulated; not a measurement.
{"formula": "In4Ga4Sn", "space_group": "I4/mmm", "property": "orbital make-up of the electronic states", "method": {"name": "r²SCAN, with Löwdin's projections of the states", "program": "our DFT code", "known_error": "In our tests on 61 crystals, our DFT code and VASP agreed within 0.05 eV on a centre and 1 point on a share nine times in ten, but another choice of orbitals often changes a share by 10 to 60% of itself, and typically moves a centre by 0.1 eV, or by 0.3 for an early metal's d and 0.7 for a metal's p."}, "notes": ["Our DFT code projects the states on free atoms' orbitals, made orthogonal by Löwdin's method, and our own script averages over energy, so counts and shares are approximate.", "A shell's centre is the mean energy of the middle 80% of its filled states, over all its element's atoms, and its marks are the means around their 10% and 90% points. Its count includes its share of the bonds, so a formally empty shell has one too.", "Energies are from the Fermi level, and states are counted down to −17 eV. A shell may have gaps between its marks, so its centre is a mean and needn't be a level. Weight in a distant band can pull a mark far out, and the centre too.", "Densities of states are of both spins, and are converged to about 5%, except beside narrow peaks and in dips. Those at the Fermi level are averaged over about 0.1 eV, so beside a steep edge they take in its tail.", "The rest of the states lies in shells that aren't named, such as most elements' outer s, or in no orbital, as between the atoms.", "These states are calculated without spin–orbit coupling, which would split In 5p and Sn 5p.", "The remaining notes are on the crystal's structure and ground state.", "r²SCAN puts grey tin, the reference for Sn, about 0.1 eV per atom too far below white tin, the metal (against the real difference in Mehl et al., arXiv:2010.07168). So a metal's formation energy can be about 0.1 eV too high for each Sn atom, as our fit to measured intermetallics also finds, with a wide scatter. That changes its energy above the hull only where elemental Sn is a competing phase."], "values": {"filled_shells": {"In 5s": {"electrons_per_atom": 1.2, "centre_eV": -4.67, "lower_mark_eV": -8.9, "upper_mark_eV": -1.0}, "In 5p": {"electrons_per_atom": 1.7, "centre_eV": -4.06, "lower_mark_eV": -8.9, "upper_mark_eV": -0.7}, "Ga 4s": {"electrons_per_atom": 1.3, "centre_eV": -5.1, "lower_mark_eV": -9.2, "upper_mark_eV": -1.2}, "Ga 4p": {"electrons_per_atom": 1.8, "centre_eV": -3.84, "lower_mark_eV": -8.5, "upper_mark_eV": -0.6}, "Sn 5s": {"electrons_per_atom": 1.6, "centre_eV": -6.37, "lower_mark_eV": -9.7, "upper_mark_eV": -1.9}, "Sn 5p": {"electrons_per_atom": 2.2, "centre_eV": -3.17, "lower_mark_eV": -7.6, "upper_mark_eV": -0.6}}, "states_at_the_fermi_level_per_eV_per_atom": 0.36, "mean_states_per_eV_per_atom_in_ranges_from_the_fermi_level": {"−1.5 to 0 eV": 0.42, "−0.3 to 0 eV": 0.36, "0 to 0.3 eV": 0.41, "0 to 1.5 eV": 0.44}, "shares_at_the_fermi_level_percent": {"Ga 4p": 31, "In 5p": 28, "In 5s": 14, "Ga 4s": 12, "Sn 5p": 11, "Sn 5s": 3, "the rest": 3}, "states_at_the_fermi_level_per_eV_per_atom_of_its_element": {"In 5s": 0.11, "In 5p": 0.22, "Ga 4s": 0.094, "Ga 4p": 0.25, "Sn 5s": 0.084, "Sn 5p": 0.34}}, "structure": {"cell": {"a": 9.044, "c": 5.025}, "sites": [["In", "8h", 0.3272, 0.3272, 0], ["Ga", "8i", 0.3484, 0, 0], ["Sn", "2a", 0, 0, 0]], "relaxed_in": "r²SCAN", "starting_structure": "a calculated one from the Alexandria database"}, "ground_state": {"method": "r²SCAN", "program": "our DFT code", "energy_above_hull_meV_per_atom": 116, "magnetic_order": "none"}, "notes_on_the_results": {"notes": ["Within 1.5 eV of the Fermi level the density of states, per eV and atom and averaged over about 0.1 eV, is highest (0.47) at +0.55 eV. Within 1.5 eV of the Fermi level it is lowest (0.36) at the Fermi level."]}, "run_times": {"this_property": ["Our DFT code, r²SCAN single point with density of states (9 atoms, 8×8×8 k-mesh, 15×15×15 k-mesh for the density of states): 26 s on 16 vCPUs (AMD EPYC)."]}}